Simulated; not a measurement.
{"formula": "LaRhSi2", "space_group": "Cmcm", "property": "vacancy", "of": {"defect": "Rh vacancy", "ends_as": "Si on Rh's site beside a vacancy of Si", "charge": 0}, "method": {"name": "r²SCAN supercell, relaxed in a fixed cell", "program": "dft", "known_error": "In 25 pure metals the vacancy's energy was 0.3 eV from the measured one on average and up to 1.1 eV off; no alloy or metallic compound was checked, and of magnetic compounds only two oxides, whose O vacancies were 0.3 and 0.9 eV too high."}, "notes": ["It is in a supercell of 48 atoms that repeats every 9.6 Å.", "In the compound the chemical potential of Rh is at most its element's, and wherever it is lower, the vacancy costs less by as much."], "values": {"formation_energy_with_its_atom_put_in_its_element_eV": 2.13, "the_same_with_no_atom_moved_eV": 3.02, "element_as": "fcc Rh (space group Fm-3m)", "change_of_net_moment_muB": 0.0}, "structure": {"cell": {"a": 4.339, "b": 16.95, "c": 4.205}, "sites": [["La", "4c", 0, 0.1058, 0.25], ["Rh", "4c", 0, 0.3192, 0.25], ["Si", "4c", 0, 0.4598, 0.25], ["Si", "4c", 0, 0.7505, 0.25]], "relaxed_in": "r²SCAN", "starting_structure": "a calculated one from the Open Quantum Materials Database"}, "ground_state": {"method": "r²SCAN", "program": "dft", "energy_above_hull_meV_per_atom": 5, "magnetic_order": "none"}, "notes_on_the_results": {"notes": ["Relaxing moves the nearest atoms: 5 Si by between 2.35 Å inwards and 0.14 Å outwards. One Si atom moves into the empty site and leaves its own, so the defect is an antisite beside a vacancy of Si. The distances that shorten by 0.4 Å or more, to under 3.6 Å, are 2 Si–Si from 4.14 to 2.47 Å and 2 Si–Si from 4.16 to 2.60 Å.", "A learned potential (PET-OMat) gave DFT its first guess. It also pushed the atoms around this vacancy to look for other minima, and the lowest that it reached in that way led DFT to the form that counts. Such a search can miss a still lower one. Also relaxed: the same site from its first guess, 0.40 eV higher (its largest move is Si's 0.33 Å). That comparison is only on the relaxation's coarser k-points."]}, "run_times": {"this_property": ["The learned potential PET-OMat, relaxations of a supercell with a vacancy (47 atoms, 1 defect position): 27 s on 16 vCPUs (AMD EPYC).", "r²SCAN relaxation in a fixed cell, 4 runs (3×3×3 k-mesh): from 51 s (48 atoms, 5 steps) to 64 s (47 atoms, 6 steps) on 16 vCPUs (AMD EPYC), summing to 3.9 min.", "r²SCAN single point, 9 runs: from 19 s (8 atoms, 1,080 k-points) to 3.0 min (47 atoms, 180 k-points) on 16 vCPUs, summing to 11 min.", "r²SCAN single point (8 atoms, 162 k-points): 13 s on 4 vCPUs (AMD EPYC).", "Together these used 4.0 vCPU-hours.", "Its runs, timed or not, include those on the perfect crystal, but not any shared ones behind its element's energy."]}}